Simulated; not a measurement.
{"formula": "ScCo3P2", "space_group": "C2/m", "property": "plasma frequency and Fermi velocity", "method": {"name": "r²SCAN", "program": "The DFT code and BoltzTraP2 26.3.1", "known_error": "In our tests on 28 metals, its plasma frequencies missed the measured ones by 13% in the median and were mostly too high, most of all in the magnets Fe and FeSn, at 1.7 and 2.6 times the measured."}, "notes": ["BoltzTraP2 interpolated the bands from 783 irreducible k-points. The sums over the Fermi surface are at 300 K, without spin–orbit coupling. The plasma frequency is Drude's, unscreened. All electrons are taken to have one mean free path λ, which isn't calculated. Correlations that make electrons heavier are left out.", "These are the figures of the magnetic order that is given, and can change much with that order.", "The remaining notes are on the crystal's structure and ground state.", "r²SCAN puts the magnetic metals Cr, Fe and Co too low in energy beside many of their compounds, so one that has been made can seem unstable, most of all where that element is among its competing phases."], "caution": "The crystal's structure or ground state is in some doubt; see the notes after the results.", "values": {"plasma_frequency_eV": 2.03, "rms_fermi_velocity_1e5_m_per_s": 2.41, "resistivity_times_mean_free_path_1e-16_ohm_m2": 29.9, "lowest_plasma_frequency_eV": 1.16, "highest_plasma_frequency_eV": 2.39, "resistivity_times_mean_free_path_along_best_axis_1e-16_ohm_m2": 21.0, "resistivity_times_mean_free_path_along_worst_axis_1e-16_ohm_m2": 82.5, "spin_polarisation_of_current_percent": -7}, "structure": {"cell": {"a": 14.491, "b": 3.542, "c": 8.845, "beta": 107.35}, "sites": [["Sc", "2a", 0, 0, 0], ["Sc", "4i", 0.1552, 0, 0.6948], ["Co", "2d", 0, 0.5, 0.5], ["Co", "4i", 0.0428, 0, 0.3311], ["Co", "4i", 0.2175, 0, 0.3928], ["Co", "4i", 0.3216, 0, 0.0362], ["Co", "4i", 0.3776, 0, 0.7934], ["P", "4i", 0.1979, 0, 0.1325], ["P", "4i", 0.3608, 0, 0.5437], ["P", "4i", 0.4616, 0, 0.2185]], "relaxed_in": "r²SCAN", "starting_structure": "a calculated one from the Alexandria database"}, "ground_state": {"method": "r²SCAN", "program": "dft", "energy_above_hull_meV_per_atom": 22, "magnetic_order": "ferrimagnetic", "kind_of_order_is_decided_in_this_method": false}, "notes_on_the_results": {"notes": ["The plasma frequency is 2.39 eV along b, 2.31 at 3° from a and 1.16 at 3° from the normal to the ab plane, with a root mean square of 2.03.", "The resistivity times λ is 21.0 × 10⁻¹⁶ Ω m² along b, 24.6 at 3° from a and 82.5 at 3° from the normal to the ab plane, with a harmonic mean of 29.9.", "The mean plasma frequency is 1.38 eV for the majority spin and 1.49 eV for the minority spin, which add in squares. In these sums the two spins have 0.18 and 0.15 states per eV and atom, with root-mean-square velocities of 2.24 and 2.60 × 10⁵ m/s. With one relaxation time, the current's spin polarisation is 7%, in favour of the minority spin.", "The remaining notes are on the crystal's structure and ground state.", "The magnetic order is undecided, since the lowest states are too close to rank with confidence. DFT often gives a metal weak moments that the real one lacks, so this one's may not be real."]}, "run_times": {"this_property": ["r²SCAN single point with band energies, 6 runs (18 atoms, 648 k-points, spin-polarised): from 80 s (bands at 111 k-points) to 2.1 min (bands at 320 k-points) on 16 vCPUs, summing to 11 min.", "BoltzTraP2, band interpolation and Boltzmann transport, 3 runs (18 atoms, 18 bands): from 6 s (111 irreducible k-points) to 10 s (783 irreducible k-points) on 4 vCPUs (AMD EPYC), summing to 22 s.", "Together these used 3.0 vCPU-hours."]}}